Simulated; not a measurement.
{"formula": "LaSe2", "space_group": "P4/nmm", "property": "Seebeck coefficient against doping and temperature", "of": {"carriers": "electrons"}, "method": {"name": "Boltzmann equation at a constant relaxation time, on r²SCAN's bands with spin–orbit coupling and without rVV10", "program": "The DFT code and BoltzTraP2 26.3.1", "known_error": "In our tests on six undoped semimetals at 300 K, it had the wrong sign in four, and missed the measured coefficients by 9 to 177 μV/K. In later tests with the DFT code on ScAs and WSi₂, whose bands overlap by over 1 eV, it had the right signs, and missed their small coefficients by up to 7 μV/K. Our only test on a doped crystal whose bands overlap by over 0.1 eV in r²SCAN was Cu₃SbSe₄, which is really a semiconductor, and there it missed measured coefficients by up to 340 μV/K. Our checks add no k-points between the lines that a note describes, so a value can occasionally be off by several times what they show, above all where many bands cross near an edge, as in a supercell."}, "notes": ["Each mass is that of one parabolic band with as many electrons and the same conductivity or Seebeck coefficient. Those are of the electrons alone, and count the undoped crystal's own among them. The Seebeck mass is null where no such band was found.", "While one sign of carrier conducts, the coefficient depends on how the relaxation time changes with energy, and not on its length. The second set of values has scattering in proportion to the density of states, which in doped crystals missed measurements by more, nearly always falling short, and sometimes had the wrong sign. Among undoped semimetals it had the measured sign in CoSi, NbP, NbAs, TaAs and ScAs, but on r²SCAN's bands not in Fe₂VAl.", "Doping only moves the Fermi level in the static crystal's bands, which is crude at 10²¹ per cm³. Phonon drag and polarons are left out, and whether the crystal can be so doped or so heated isn't calculated.", "The remaining notes are on the crystal's structure and ground state.", "A real form can lie above another if it is made at high pressure or temperature. DFT can also misrank two forms, as r²SCAN puts rutile above anatase, and hcp Co above bcc."], "caution": "Some of these results are doubtful; see the notes after them.", "structure": {"origin_choice": 2, "cell": {"a": 4.213, "c": 8.636}, "sites": [["La", "2c", 0.25, 0.25, 0.2754], ["Se", "2a", 0.75, 0.25, 0], ["Se", "2c", 0.25, 0.25, 0.6345]], "relaxed_in": "r²SCAN+rVV10", "starting_structure": "a calculated one from the Materials Project"}, "values": {"net_doping_per_cm3": [1e+18, 1e+19, 1e+20, 1e+21], "seebeck_coefficient_microvolt_per_K": {"300 K": [1, 1, 1, 2], "600 K": [2, 2, 2, 4], "900 K": [2, 2, 3, 5]}, "seebeck_coefficient_with_scattering_by_density_of_states_microvolt_per_K": {"300 K": [2, 2, 2, 7], "600 K": [4, 4, 5, 12], "900 K": [7, 7, 8, 16]}, "seebeck_coefficient_by_axis_microvolt_per_K": {"a": {"300 K": [1, 1, 1, 2], "600 K": [2, 2, 2, 4], "900 K": [2, 2, 3, 5]}, "c": {"300 K": [null, null, null, null], "600 K": [null, null, null, null], "900 K": [null, null, null, null]}}, "conductivity_over_relaxation_time_1e18_per_ohm_m_s": {"300 K": [490, 490, 490, 480], "600 K": [490, 490, 490, 480], "900 K": [490, 490, 490, 470]}, "conductivity_over_relaxation_time_by_axis_1e18_per_ohm_m_s": {"a": {"300 K": [740, 740, 740, 720], "600 K": [730, 730, 730, 710], "900 K": [730, 730, 730, 710]}, "c": {"300 K": [null, null, null, null], "600 K": [null, null, null, null], "900 K": [null, null, null, null]}}, "undoped_seebeck_coefficient_microvolt_per_K": {"300 K": 1, "600 K": 2, "900 K": 2}, "undoped_seebeck_coefficient_with_scattering_by_density_of_states_microvolt_per_K": {"300 K": 2, "600 K": 4, "900 K": 7}, "undoped_seebeck_coefficient_by_axis_microvolt_per_K": {"a": {"300 K": 1, "600 K": 2, "900 K": 2}, "c": {"300 K": null, "600 K": null, "900 K": null}}, "undoped_conductivity_over_relaxation_time_1e18_per_ohm_m_s": {"300 K": 490, "600 K": 490, "900 K": 490}, "undoped_conductivity_over_relaxation_time_by_axis_1e18_per_ohm_m_s": {"a": {"300 K": 740, "600 K": 740, "900 K": 730}, "c": {"300 K": null, "600 K": null, "900 K": null}}, "undoped_carriers_of_each_sign_per_cm3": {"300 K": 3.3e+21, "600 K": 3.3e+21, "900 K": 3.4e+21}, "fermi_level_above_the_conduction_band_bottom_eV": {"300 K": [1.95, 1.95, 1.96, 2.11], "600 K": [1.95, 1.95, 1.96, 2.11], "900 K": [1.95, 1.95, 1.96, 2.11]}, "conductivity_mass_in_electron_masses": {"300 K": [0.37, 0.37, 0.38, 0.41], "600 K": [0.37, 0.38, 0.38, 0.41], "900 K": [0.38, 0.38, 0.38, 0.42]}, "seebeck_mass_in_electron_masses": {"300 K": [null, null, null, null], "600 K": [0.19, 0.19, 0.18, null], "900 K": [0.19, 0.19, 0.19, null]}, "overlap_of_these_bands_eV": 3.83}, "ground_state": {"method": "r²SCAN+rVV10", "program": "dft", "energy_above_hull_meV_per_atom": 35, "magnetic_order": "none"}, "notes_on_the_results": {"notes": ["The undoped crystal's own electrons and holes change the coefficient by 10 μV/K or more up to 10²¹ per cm³ at 300 K, up to 10²¹ at 600 K and up to 10²¹ at 900 K, and the second set's often at heavier doping and lower temperature too. Those values, of which some even have their sign reversed, hang on the overlap, and on giving electrons and holes the same relaxation time. r²SCAN can close a real gap.", "The bands have an overlap of 3.83 eV, against an overlap of 3.85 eV without spin–orbit coupling. A narrow gap or an overlap can change much with the method, and these results with it. r²SCAN puts empty f bands too low and filled ones too high, so these results would be unreliable if the narrow f bands of La lay near a band edge, which this calculation doesn't tell.", "Within 0.3 eV of their bottom, the conduction bands have minima at X (2 valleys). Valleys with a barrier of under 15 meV between them count as one. Where two bands cross, the interpolation can make the crossing look like a valley.", "The sums count the calculated bands' states within 1.2 eV of the band edges, with BoltzTraP2's limit on the Fermi function's argument (fd._FD_XMAX) set to 60. For the second set, our script finds the mean squared velocity at each energy in bins of 0.005 meV, on up to eight randomly shifted k-meshes. Some of the higher conduction bands in that range were left out, which can make the values at 900 K slightly off.", "BoltzTraP2 interpolated the bands from 1,347 k-points that symmetry leaves distinct, and misses further points in and around the overlap by about 6 meV. The crystal's lattice planes lie up to 8.6 Å apart, so each k-point near a band edge was put on a line of 12 across the zone, at right angles to those planes. As a check, the sums were repeated with lines of half as many, and with a Fourier series that is smoother from one line to the next, and on a coarser mesh of the interpolated bands, each time with other random shifts. That changes the given tables of Seebeck coefficients and conductivities by 5% or less, with a coefficient's size taken as at least 86 μV/K and at most 500. Any that it changes by over 5%, or doesn't give, is null, as is an axis's coefficient wherever its conductivity is. So is any mass or power factor that rests on one, or itself changes by over 10%, or whose best doping isn't settled.", "If the real crystal has a gap, even HSE06 may leave it too narrow or closed, since the structure was relaxed without one, which can move the bonds that set it.", "The undoped values hang on the overlap, and the coefficient above all on the assumption that electrons and holes have the same relaxation time.", "The values without an axis are for grains of all orientations side by side. It can conduct under 5% as well along c as it does at best, so the coefficient there is of little use, and a few carriers of the other sign can set it.", "No doping that was calculated gives the coefficient the carriers' own sign, so they have no power factor.", "The remaining notes are on the crystal's structure and ground state.", "The crystal lies 35 meV per atom above another structure of this formula, one from the Materials Project in space group P2_1/c."]}, "run_times": {"this_property": ["r²SCAN single point, 2 runs (6 atoms): 4 s (64 k-points) and 10 s (576 k-points) on 4 vCPUs (AMD EPYC).", "r²SCAN single point with band energies (6 atoms, 294 k-points, bands at 148 k-points): 12 s on 4 vCPUs (Intel Xeon).", "r²SCAN+SOC single point with band energies, 4 runs (6 atoms, 384 k-points): from 15 s (bands at 40 k-points) to 64 s (bands at 252 k-points) on 16 vCPUs (Intel Xeon), summing to 2.8 min.", "r²SCAN+SOC single point with band energies, 3 runs (6 atoms, 384 k-points, bands at 206 k-points): 66 to 81 s each on 4 vCPUs (Intel Xeon), summing to 3.8 min.", "BoltzTraP2, band interpolation and Boltzmann transport, 4 runs (6 atoms, 17 bands): from 50 s to 2.3 min (both of those: 1,347 irreducible k-points) on 4 vCPUs (AMD EPYC), summing to 5.9 min.", "BoltzTraP2, band interpolation and search for valleys (6 atoms, 17 bands, 735 irreducible k-points): 23 s on 4 vCPUs (AMD EPYC).", "Together these used 87 vCPU-minutes."]}}